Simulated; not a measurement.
{"material": "amorphous Hf₆₈Si₂₁La₁₁ oxide", "family": "amorphous high-κ oxides", "design": {"base": "Hf", "second": "La", "second_percent": 11, "third": "Si", "third_percent": 21, "fourth": null, "fourth_percent": 0, "nitrogen": 0}, "nominal_atomic_percent": {"Hf": 23.09, "La": 3.74, "O": 66.04, "Si": 7.13}, "method": "One cell of this glass, which learned potentials quenched from the melt and DFT then relaxed. One cell's values scatter about the glass's. Springs kept the hot anions from pairing. So fast a quench leaves more disorder than a real glass has, and the composition may really crystallise or unmix. VASP then calculated the cells in r²SCAN+rVV10 at one k-point, without spin. A cell counts as relaxed if no force is over 0.15 eV/Å. A learned potential proposes how the ions follow a strain or a field, and directions in which it slides are pinned. That can leave one cell's modulus a fifth too high. The moduli are Voigt's averages, an upper bound. Neighbours are counted within 1.32 times the cation's usual distance to its three nearest anions, and their means are over the cations. The mean bond length averages each kind of bond's median. The formation energy is from the elements' crystals and molecules, whose runs had their own cutoff and k-meshes, with no correction. The electrons' responses are plain r²SCAN's. The spectrum is of independent electrons on a finer mesh, with the empty bands raised by HSE06's shift. Tauc's line is fitted where α is 30,000 to 200,000 per cm, and no gap is given where it ends well below the cells' lowest transitions. The index is at 633 nm, from ε∞ in a finite field, with that spectrum's dispersion.", "check_against_measurements": {"summary": "Against measurements on dense films and bulk glasses of oxides and oxynitrides, this method's mean error, and its root-mean-square error in a change, were: density 1% low and 5% (45 cases); Young's modulus 18% low and 21% (29 cases); index 1% high and 3% (34 cases); dielectric constant κ 3% low and 37% (76 cases); Tauc gap 13% low and 23% (31 cases, and 1 with no value). Over amorphous materials of all sorts, they were 1% high and 2% for 50 bond lengths, and 1% high and 13% for 53 coordination numbers. No formation energy or thermal conductivity was compared.", "properties": {"density": {"bar": "met", "least_change_taken_as_resolved": "12%"}, "Young's modulus": {"bar": "missed, with an error in a change of 21% (23% among films), against a bar of 11% and 64% for predicting no change", "least_change_taken_as_resolved": "26%"}, "refractive index": {"bar": "missed, with an error in a change of 4.1% among films, against a bar of 3.5% and 19% for predicting no change", "least_change_taken_as_resolved": "7%"}, "dielectric constant κ": {"bar": "missed, with an error in a change of 37% (45% among films), against a bar of 15% and 90% for predicting no change", "least_change_taken_as_resolved": "57%"}, "Tauc gap": {"bar": "missed, with an error in a change of 23%, against a bar of 9% and 39% for predicting no change", "least_change_taken_as_resolved": "26%"}, "mean bond length": {"bar": "missed, with an error in a change of 2.7% among films, against a bar of 2% and 22% for predicting no change", "least_change_taken_as_resolved": "4%"}, "mean coordination number": {"bar": "missed, with an error in a change of 13% (15% among films), against a bar of 10% and 69% for predicting no change", "least_change_taken_as_resolved": "17%"}}}, "atoms_in_the_cell": {"Hf": 23, "La": 2, "O": 65, "Si": 8}, "density_g_per_cm3": 7.468, "youngs_modulus_gpa": 107.94, "mean_coordination": 5.758, "mean_bond_length_angstrom": 2.056, "formation_energy_ev_per_atom": -3.52, "bulk_modulus_gpa": 110.011, "shear_modulus_gpa": 40.383, "failures": [], "structure_from_the_learned_potential": {"cubic_cell_side_angstrom": 10.84, "positions_angstrom": {"Hf": [[10.776, 6.561, 0.385], [2.506, 8.163, 4.556], [0.788, 9.748, 0.388], [6.412, 8.867, 4.314], [10.458, 6.219, 5.537], [1.2, 2.583, 5.667], [8.514, 3.45, 0.02], [1.604, 7.964, 8.082], [8.548, 8.768, 7.62], [7.742, 0.696, 5.267], [5.498, 3.95, 10.075], [0.388, 1.612, 8.975], [1.992, 4.016, 0.462], [4.258, 9.389, 1.154], [7.649, 3.299, 7.487], [7.622, 6.458, 9.798], [8.34, 3.823, 3.72], [10.589, 2.13, 2.232], [10.554, 4.715, 8.455], [1.931, 4.992, 3.575], [6.319, 0.915, 9.01], [7.406, 0.876, 1.818], [7.382, 6.201, 6.096]], "La": [[5.029, 3.43, 5.006], [5.422, 6.131, 2.383]], "O": [[9.39, 2.845, 8.938], [0.987, 0.405, 2.09], [1.296, 5.668, 1.604], [6.614, 7.948, 10.771], [7.383, 4.415, 9.19], [9.441, 5.26, 10.207], [6.88, 2.114, 10.578], [10.61, 9.211, 7.376], [8.562, 1.727, 3.286], [6.329, 4.583, 6.574], [6.802, 4.647, 0.678], [9.48, 10.666, 5.534], [9.012, 4.901, 7.095], [10.565, 8.459, 1.709], [5.644, 2.752, 8.391], [7.898, 2.784, 5.462], [0.572, 0.87, 6.856], [3.948, 3.787, 2.624], [1.111, 9.618, 5.088], [5.415, 1.124, 5.166], [2.312, 9.779, 8.177], [0.418, 4.431, 4.969], [5.502, 6.0, 9.515], [4.07, 2.73, 0.259], [5.908, 2.093, 2.24], [0.915, 6.833, 4.15], [1.423, 3.317, 2.321], [3.124, 7.031, 8.9], [4.631, 10.829, 8.872], [3.401, 6.396, 3.674], [8.153, 8.238, 3.305], [2.75, 0.845, 4.374], [8.775, 6.912, 1.061], [9.009, 7.561, 6.073], [3.699, 5.067, 10.704], [0.37, 6.329, 7.439], [9.396, 3.884, 1.934], [7.126, 9.649, 6.085], [0.833, 7.998, 10.178], [4.085, 7.517, 0.507], [8.344, 9.64, 1.05], [0.585, 2.668, 10.764], [6.024, 10.438, 0.485], [8.786, 5.539, 4.587], [6.109, 6.945, 4.787], [9.064, 7.776, 9.291], [1.047, 5.225, 9.957], [3.649, 0.945, 2.039], [2.684, 9.981, 0.144], [4.286, 9.544, 5.04], [7.021, 10.648, 3.507], [0.086, 1.991, 4.194], [7.155, 7.201, 7.831], [0.786, 3.301, 7.57], [2.363, 1.452, 9.028], [7.552, 10.03, 9.257], [7.501, 1.212, 7.402], [10.719, 10.81, 9.911], [3.405, 0.838, 6.734], [5.319, 8.506, 2.631], [2.491, 7.581, 6.351], [6.54, 4.436, 3.557], [2.77, 3.68, 5.055], [2.788, 9.494, 2.752], [9.079, 1.576, 0.843]], "Si": [[4.039, 0.275, 5.349], [2.421, 0.245, 2.873], [8.93, 8.287, 1.927], [3.161, 0.281, 8.272], [4.388, 2.424, 1.818], [4.056, 6.537, 10.047], [0.092, 10.286, 6.15], [7.198, 9.41, 10.718]]}}, "structure_relaxed_by_dft": {"cubic_cell_side_angstrom": 10.789, "positions_angstrom": {"Hf": [[10.735, 6.52, 0.388], [2.498, 8.105, 4.499], [0.759, 9.698, 0.382], [6.337, 8.836, 4.312], [10.404, 6.2, 5.497], [1.204, 2.558, 5.647], [8.49, 3.43, 0.018], [1.583, 7.928, 8.037], [8.51, 8.756, 7.577], [7.695, 0.701, 5.245], [5.473, 3.928, 10.016], [0.37, 1.593, 8.917], [1.988, 3.968, 0.455], [4.237, 9.359, 1.124], [7.629, 3.282, 7.456], [7.598, 6.428, 9.743], [8.304, 3.811, 3.697], [10.534, 2.106, 2.23], [10.522, 4.701, 8.409], [1.921, 4.955, 3.556], [6.297, 0.903, 8.98], [7.371, 0.858, 1.807], [7.347, 6.184, 6.069]], "La": [[5.011, 3.449, 5.022], [5.406, 6.111, 2.34]], "O": [[9.354, 2.831, 8.88], [0.958, 0.381, 2.08], [1.303, 5.619, 1.596], [6.58, 7.897, 10.74], [7.36, 4.386, 9.152], [9.405, 5.231, 10.152], [6.848, 2.109, 10.534], [10.586, 9.139, 7.328], [8.517, 1.721, 3.279], [6.292, 4.581, 6.577], [6.775, 4.632, 0.677], [9.413, 10.585, 5.535], [8.97, 4.89, 7.053], [10.529, 8.394, 1.723], [5.62, 2.722, 8.338], [7.838, 2.788, 5.434], [0.565, 0.853, 6.83], [3.912, 3.79, 2.598], [1.106, 9.588, 5.017], [5.4, 1.132, 5.155], [2.288, 9.747, 8.137], [0.407, 4.401, 4.938], [5.489, 5.968, 9.448], [4.044, 2.705, 0.253], [5.875, 2.08, 2.242], [0.906, 6.799, 4.104], [1.419, 3.273, 2.317], [3.12, 6.988, 8.812], [4.608, 10.758, 8.857], [3.394, 6.359, 3.648], [8.103, 8.192, 3.314], [2.727, 0.859, 4.363], [8.729, 6.859, 1.067], [8.965, 7.537, 6.04], [3.687, 5.036, 10.64], [0.376, 6.3, 7.392], [9.361, 3.875, 1.92], [7.055, 9.615, 6.078], [0.852, 7.953, 10.13], [4.051, 7.492, 0.478], [8.32, 9.587, 1.061], [0.549, 2.652, 10.719], [6.008, 10.401, 0.469], [8.735, 5.527, 4.553], [6.063, 6.909, 4.759], [9.046, 7.749, 9.258], [1.062, 5.198, 9.905], [3.615, 0.94, 2.033], [2.65, 9.961, 0.14], [4.263, 9.511, 5.014], [6.983, 10.591, 3.492], [0.07, 1.96, 4.192], [7.129, 7.195, 7.802], [0.802, 3.281, 7.538], [2.349, 1.471, 9.015], [7.532, 9.975, 9.212], [7.506, 1.198, 7.381], [10.635, 10.732, 9.831], [3.388, 0.863, 6.72], [5.279, 8.487, 2.606], [2.474, 7.559, 6.303], [6.502, 4.422, 3.537], [2.761, 3.662, 5.031], [2.771, 9.437, 2.732], [9.037, 1.549, 0.836]], "Si": [[4.016, 0.292, 5.335], [2.389, 0.233, 2.867], [8.892, 8.227, 1.944], [3.143, 0.292, 8.26], [4.361, 2.414, 1.817], [4.037, 6.504, 9.973], [0.097, 10.221, 6.107], [7.181, 9.354, 10.671]]}}, "run_times": ["melt and quench on the learned potential PET-MAD-S 1.6 (with VASP's single points, to correct its pressure), 6 runs (98 to 100 atoms): 6,619 to 13,058 s each on 4 vCPUs (AMD EPYC, Intel Xeon).", "r²SCAN+rVV10 relaxation in VASP, 6 runs (98 to 100 atoms): 331 to 676 s each on 16 vCPUs (AMD EPYC, Intel Xeon).", "r²SCAN response to a field in VASP, 4 runs (100 atoms): 1,197 to 2,962 s each on 16 vCPUs (AMD EPYC, Intel Xeon).", "r²SCAN+rVV10 force constants in VASP, 4 runs (100 atoms): 694 to 1,089 s each on 16 vCPUs (AMD EPYC, Intel Xeon).", "r²SCAN+rVV10 elastic constants in VASP, 6 runs (98 to 100 atoms): 1,157 to 2,017 s each on 16 vCPUs (AMD EPYC, Intel Xeon).", "HSE06 levels in VASP, 4 runs (100 atoms): 239 to 379 s each on 16 vCPUs (AMD EPYC).", "r²SCAN optical spectrum in VASP, 4 runs (100 atoms): 1,024 to 1,120 s each on 16 vCPUs (AMD EPYC)."]}